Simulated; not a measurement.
{"formula": "GaN", "space_group": "F-43m", "property": "relaxed structure and ground state", "method": {"name": "vdW-DF-cx", "program": "VASP 6.6.1", "in_general": "The crystal is relaxed with density functional theory in VASP, a plane-wave PAW code, using vdW-DF-cx, a nonlocal van der Waals functional, with spin. DFT starts from a learned potential's guess (PET-MAD or PET-OMat) where that lies near the starting structure, and from the starting structure too where the guess goes far. A few collinear magnetic orders are tried wherever a moment survives, and the relaxation keeps the starting symmetry unless such an order lowers it. All this is at 0 K, for perfectly ordered crystals, without zero-point energy, spin–orbit coupling or a Hubbard U. VASP gives the energies, forces and stresses, and our own optimiser moves the atoms and the cell, with the stress corrected for the finite cutoff."}, "values": {"volume_Å3_per_atom": 11.49, "density_g_per_cm3": 6.05, "formation_energy_eV_per_atom": -0.589, "band_gap_eV": 1.67, "least_direct_gap_eV": 1.67, "magnetic_order": "none"}, "structure": {"cell": {"a": 4.513}, "sites": [["Ga", "4a", 0, 0, 0], ["N", "4c", 0.25, 0.25, 0.25]], "relaxed_in": "vdW-DF-cx", "starting_structure": "a calculated one from the Open Quantum Materials Database", "before_relaxation": {"space_group": "F-43m", "cell": {"a": 4.516}, "sites": [["Ga", "4a", 0, 0, 0], ["N", "4c", 0.25, 0.25, 0.25]]}}, "notes_on_the_results": {"notes": ["Relaxed GaN: space group F-43m, 2 atoms in the primitive cell, 11.49 Å³ per atom, 6.05 g/cm³", "Neighbours: Ga has 4 N at 1.95 Å [GaN₄ tetrahedron]. N has 4 Ga at 1.95 Å. The shortest Ga–Ga distance is 3.19 Å.", "Formation energy: −0.589 eV per atom, from α-Ga (space group Cmce) and N₂ molecules.", "Magnetism: no moments survive from a start with parallel spins.", "Band gap (vdW-DF-cx): 1.67 eV, direct, at Γ."]}, "run_times": {"this_calculation": ["VASP, vdW-DF-cx single point, 2 runs (2 atoms): 11 s (6×6×6 k-mesh, spin-polarised, light settings) and 11 s (10×10×10 k-mesh) on 16 vCPUs (AMD EPYC).", "The learned potential PET-OMat, finite-difference Hessian to precondition DFT's relaxation (2 atoms): 9 s on 4 vCPUs (AMD EPYC).", "VASP, vdW-DF-cx relaxation (2 atoms, 6×6×6 k-mesh, 3 steps): 16 s on 16 vCPUs (AMD EPYC).", "VASP, vdW-DF-cx single point with band energies (2 atoms, 7×7×7 k-mesh, bands at 98 k-points): 10 s on 16 vCPUs (AMD EPYC).", "Together these used 13 vCPU-minutes."]}}